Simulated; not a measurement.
{"material": "P4₁32 Nb₃Al₂C(110) on I4/mmm TiAl₃(101)", "family": "joints between two conductors", "design": {"substrate": "TiAl3", "film": "Nb3Al2C", "fit": 1}, "method": "One abrupt interface between two stoichiometric slabs in vacuum, at 0 K, with the film strained to the substrate. Indices are on the axes of each space group's standard setting. Each crystal was relaxed beforehand in r²SCAN+rVV10 in VASP. The learned potential PET-MAD ranked its faces and endings, and with D3 chose the arrangement, and but for magnetic metals and some other magnets set the film's thinning and inner displacements and each slab's far face, which DFT holds as they are. r²SCAN+rVV10 in our DFT code (PAW, 480 eV, dipole correction) relaxed up to 6 Å on each side of the interface, and the same atoms of each slab alone, for up to three pairs of endings. The values are those of the pair with the highest work of separation less the cost of its two cuts, which is the potential's less what the bare slabs gain in DFT.", "check_against_measurements": {"summary": "The works were compared with published values for 30 pairs. The 6 pairs of solid elements, whose values rest on estimated surface energies, were 0.27 J/m² off (root mean square), but the 24 of a metal on a carbide, nitride or boride, mostly measured as liquid drops and then raised by 28% (the median by which the solid metals' calculated surface energies exceed their liquids' measured surface tensions), were 1.3 J/m² too high on average, and their differences hardly beat predicting none (1.15 against 1.26 J/m²). The work functions of 41 faces, nearly all of elements, were 0.31 eV off, and 0.11 eV too low on average. Works between other compounds, and the distance, are unchecked. About a fifth of the library was added after this comparison: most of its magnets, ordered alloys and semimetals, every crystal of over 24 atoms, and those with Pr, Nd or a noble gas.", "properties": {"work of separation": {"bar": "missed, with an error in a change of 1.18 J/m², against a bar of 0.45 and 1.44 for predicting no change", "least_change_taken_as_resolved": "1.45 J/m²"}, "contact potential": {"bar": "missed, with an error in a change of 0.41 eV, against a bar of 0.30 and 0.82 for predicting no change", "least_change_taken_as_resolved": "0.45 eV"}}}, "warnings": ["Nothing tests how far the two crystals would react in time, or whether this interface could be grown. Other faces, endings or oxygen contents can give very different values."], "caution": "Some of these results are doubtful; see the notes after them.", "substrate": {"formula": "TiAl3", "space_group": "I4/mmm", "lattice_lengths_A": [3.816, 3.816, 8.548], "face": "(101)", "cells_in_the_ending": 1, "outer_planes_before_relaxing": "Al, Ti at 0.9 Å, Al at 1.7 Å, Al at 2.6 Å", "on_the_relaxed_bare_face": "each element's outermost atom lies at a depth of 0.0 Å for Al and 0.8 Å for Ti", "bare_work_function_eV": 4.47}, "film": {"formula": "Nb3Al2C", "space_group": "P4_132", "lattice_lengths_A": [7.081, 7.081, 7.081], "face": "(110)", "cells_in_the_ending": 1, "outer_planes_before_relaxing": "Al₂C, Nb₂ at 0.4 Å, Nb at 0.8 Å, Nb₂C₂ at 1.3 Å", "on_the_relaxed_bare_face": "each element's outermost atom lies at a depth of 0.0 Å for Al, 0.1 Å for C and 0.5 Å for Nb", "note": "The lattice lengths are the unstrained crystal's, and the bare levels the strained film's.", "bare_work_function_eV": 4.28}, "fit": "2 cells of Nb₃Al₂C(110) on 8 of TiAl₃(101), with [1-10] along [11-1], in 142.9 Å² and 272 atoms; the film is strained by +3.0% and −2.2% in the plane and +0.0% along its normal", "values": {"work_of_separation_J_per_m2": 3.45, "shortest_distance_across_A": 2.0, "contact_potential_eV": -0.19}, "standard_errors": {"work_of_separation_J_per_m2": 0.12, "contact_potential_eV": 0.15, "shortest_distance_across_A": 0.24}, "definitions": {"work_of_separation_J_per_m2": "The energy to part the interface into two relaxed slabs, with the film still strained.", "shortest_distance_across_A": "The shortest distance between an atom of the substrate and one of the film.", "contact_potential_eV": "The film's work function less the substrate's, on the bare faces that join.", "standard_errors": "Rough allowances for tied endings, a field in a slab, charge in r²SCAN's bands or a semimetal's gap on the k-mesh. They aren't statistical, and leave out the method's own error."}, "search": ["the learned potential PET-MAD, with D3's dispersion, relaxed 48 placings of 6 pairs of endings, and has a work of separation of 3.62 J/m² for this one", "TiAl₃ ends, before relaxing and in one cell of its face, in Al, Ti at 0.9 Å, Al at 1.7 Å, Al at 2.6 Å", "Nb₃Al₂C ends, before relaxing and in one cell of its face, in Al₂C, Nb₂ at 0.4 Å, Nb at 0.8 Å, Nb₂C₂ at 1.3 Å", "Nb₃Al₂C is chiral, and the search may have laid it in either hand"], "other_endings": ["in the same DFT with Nb₃Al₂C ending in Nb₂Al₂, Nb₂Al₂ at 1.0 Å, Al₂C at 1.8 Å, Nb₂ at 2.2 Å, which ranks 0.02 J/m² behind: contact potential −0.50 eV and work of separation 3.37 J/m², with a bare work function of 3.97 eV for Nb₃Al₂C and Al–Al nearest across (its joined cell's furthest atom, of Al, moved 1.82 Å; less sure, for a rearranged joined cell)", "in the same DFT with Nb₃Al₂C ending in Nb₂Al₂, Al₂C at 0.8 Å, Nb₂ at 1.3 Å, Nb at 1.7 Å, which ranks 0.08 J/m² behind: contact potential −0.32 eV and work of separation 3.21 J/m², with a bare work function of 4.15 eV for Nb₃Al₂C and C–Ti nearest across (its joined cell's furthest atom, of Ti, moved 1.75 Å; less sure, for a rearranged joined cell)", "another pair of endings ties with the first, in this ranking or in the potential's alone, so its values could have come first"], "bonding": "shortest distance across 2.00 Å (C–Al, the film's atom first); contacts within 1.17 times their covalent radii and 0.7 Å of both atoms' shortest: C–Al 2.8 per nm² at 2.00–2.14 Å, C–Ti 3.5 per nm² at 2.05–2.68 Å, Al–Al 4.2 per nm² at 2.45–2.83 Å, Al–Ti 2.1 per nm² at 2.49–2.93 Å, Nb–Al 12.6 per nm² at 2.70–3.30 Å, Nb–Ti 2.8 per nm² at 2.85–3.20 Å", "structure": {"cell_A": [[-3.816, 9.361, 0.0], [-13.355, -4.681, 0.0], [0.0, 0.0, 43.2]], "symbols": "Al Al Ti Al Al Al Ti Al Al Al Ti Al Al Al Ti Al Al Al Ti Al Al Al Ti Al Al Al Ti Al Al Al Ti Al Al Al Ti Al Al Al Ti Al Al Al Ti Al Al Al Ti Al Al Al Ti Al Al Al Ti Al Al Al Ti Al Al Al Ti Al Al Al Ti Al Al Al Ti Al Al Al Ti Al Al Al Ti Al Al Al Ti Al Al Al Ti Al Al Al Ti Al Al Al Ti Al Al Al Ti Al Al Al Ti Al Al Al Ti Al Al Al Ti Al Al Al Ti Al Al Al Ti Al Al Al Ti Al Al Al Ti Al Al Al Nb Nb Nb Nb Al Al Al Al C Nb Nb Nb Nb Nb C C Nb Nb Nb Al Al C Al Al Nb Nb Nb Nb Al Al Al Al C Nb Nb Nb Nb Nb C C Nb Nb Nb Al Al C Al Al Nb Nb Nb Nb Al Al Al Al C Nb Nb Nb Nb Nb C C Nb Nb Nb Al Al C Al Al Nb Nb Nb Nb Al Al Al Al C Nb Nb Nb Nb Nb C C Nb Nb Nb Al Al C Al Al Nb Nb Nb Nb Al Al Al Al C Nb Nb Nb Nb Nb C C Nb Nb Nb Al Al C Al Al Nb Nb Nb Nb Al Al Al Al C Nb Nb Nb Nb Nb C C Nb Nb Nb Al Al C", "substrate_atoms": 128, "positions_from_the_learned_potential_A": [[-7.63, -1.14, 7.51], [-9.54, 6.54, 8.26], [-11.45, 4.69, 9.09], [-7.63, -1.95, 10.02], [-9.54, 5.46, 10.86], [-5.73, -1.16, 11.72], [-11.45, 6.25, 12.59], [-7.63, -0.38, 13.46], [-9.54, 7.03, 14.33], [-11.41, 5.06, 15.22], [-7.57, -1.58, 16.16], [-9.46, 5.84, 16.98], [-5.64, -0.73, 17.97], [-11.15, 6.43, 18.93], [-13.4, 4.54, 19.33], [-5.27, -1.4, 20.68], [-9.54, 3.54, 7.51], [-7.63, 1.86, 8.26], [-9.54, 0.01, 9.09], [-9.54, 2.73, 10.02], [-7.63, 0.78, 10.86], [-7.63, 3.52, 11.72], [-9.54, 1.57, 12.59], [-9.54, 4.3, 13.46], [-7.63, 2.35, 14.33], [-9.55, 0.38, 15.22], [-9.51, 3.1, 16.12], [-7.75, 1.13, 17.03], [-7.67, 4.01, 18.06], [-9.64, 1.94, 19.2], [-11.72, -0.35, 19.7], [-5.2, 1.24, 20.92], [-3.82, -1.14, 7.51], [-5.73, 6.54, 8.26], [-7.63, 4.69, 9.09], [-7.63, 7.41, 10.02], [-5.73, 5.46, 10.86], [-5.73, 8.2, 11.72], [-7.63, 6.25, 12.59], [-3.82, -0.38, 13.46], [-5.72, 7.03, 14.33], [-7.66, 5.04, 15.19], [-7.64, 7.79, 16.11], [-5.78, 5.91, 16.8], [-5.61, 8.49, 17.66], [-7.44, 6.71, 18.81], [-8.76, 5.05, 20.59], [-4.74, 6.83, 20.13], [-5.73, 3.54, 7.51], [-3.82, 1.86, 8.26], [-5.73, 0.01, 9.09], [-5.73, 2.73, 10.02], [-3.82, 0.78, 10.86], [-3.82, 3.52, 11.72], [-5.72, 1.57, 12.59], [-5.72, 4.3, 13.46], [-3.82, 2.35, 14.33], [-5.76, 0.38, 15.26], [-5.81, 3.11, 16.07], [-3.8, 1.15, 16.96], [-4.03, 4.23, 17.63], [-5.98, 2.04, 18.63], [-7.68, -0.16, 19.78], [-3.4, 2.46, 19.24], [-3.82, 8.22, 7.51], [-15.27, 1.86, 8.26], [-3.82, 4.69, 9.09], [-3.82, 7.41, 10.02], [-15.26, 0.78, 10.86], [-15.27, 3.52, 11.72], [-3.82, 6.25, 12.59], [-3.82, 8.98, 13.46], [-15.26, 2.35, 14.33], [-3.84, 5.07, 15.11], [-3.8, 7.83, 15.9], [-15.19, 1.08, 16.71], [-15.21, 4.02, 17.53], [-3.48, 6.8, 18.16], [-5.52, 4.17, 20.56], [-15.24, 2.82, 20.64], [-1.91, 3.54, 7.51], [-13.36, -2.82, 8.26], [-1.91, 0.01, 9.09], [-1.91, 2.73, 10.02], [-13.36, -3.9, 10.86], [-13.36, -1.16, 11.72], [-1.91, 1.57, 12.59], [-1.91, 4.3, 13.46], [-13.35, -2.33, 14.33], [-1.94, 0.42, 15.17], [-1.98, 3.13, 16.05], [-13.47, -3.47, 16.9], [-13.46, -0.77, 17.75], [-14.16, -2.21, 19.93], [-2.79, -0.07, 19.94], [-11.61, -3.6, 21.0], [-13.36, 3.54, 7.51], [-11.45, 1.86, 8.26], [-13.36, 0.01, 9.09], [-13.36, 2.73, 10.02], [-11.45, 0.78, 10.86], [-11.45, 3.52, 11.72], [-13.35, 1.57, 12.59], [-13.35, 4.3, 13.46], [-11.45, 2.35, 14.33], [-13.28, 0.38, 15.16], [-13.28, 3.11, 16.04], [-11.42, 1.15, 17.04], [-11.29, 3.86, 17.89], [-13.52, 1.9, 18.54], [-2.24, 4.81, 19.44], [-12.24, 2.09, 20.74], [-11.45, -1.14, 7.51], [-9.54, -2.82, 8.26], [-15.26, 4.69, 9.09], [-11.45, -1.95, 10.02], [-13.36, 5.46, 10.86], [-9.54, -1.16, 11.72], [-11.45, -3.11, 12.59], [-11.45, -0.38, 13.46], [-9.54, -2.33, 14.33], [-15.25, 5.13, 15.15], [-11.45, -1.55, 16.06], [-13.25, 5.88, 16.95], [-9.58, -0.76, 17.85], [-11.53, -2.81, 18.49], [-17.12, 4.58, 19.37], [-9.52, -2.17, 20.11], [-6.86, 3.34, 35.68], [-7.22, 5.95, 35.69], [-13.26, -2.08, 35.47], [-3.68, -0.34, 35.48], [-4.46, 4.54, 34.68], [-2.94, 7.08, 34.68], [-2.66, 2.15, 34.72], [-0.94, 0.11, 34.72], [-15.04, -0.22, 33.97], [-5.72, 7.16, 33.97], [-5.13, -0.04, 34.01], [-5.41, 2.14, 33.58], [-8.68, 7.15, 33.59], [-7.04, 4.64, 33.1], [-13.61, -2.55, 32.73], [-3.34, 0.13, 32.73], [-4.91, 4.07, 32.68], [-15.86, 2.88, 32.68], [-3.7, 5.81, 32.22], [-4.27, 8.74, 31.85], [-3.13, 2.89, 31.86], [-6.48, 6.95, 31.46], [-14.28, 0.01, 31.46], [-1.8, 1.13, 31.48], [-5.01, -1.34, 30.76], [-5.25, 1.27, 30.76], [-15.18, 2.71, 30.6], [-5.58, 4.24, 30.6], [-2.6, -0.06, 29.81], [-0.99, 2.33, 29.81], [-4.54, 6.85, 29.67], [-2.86, 4.79, 29.67], [-16.91, 4.45, 28.96], [-3.85, 2.5, 28.95], [-7.04, 4.64, 28.97], [-7.31, 6.79, 28.56], [-6.77, 2.5, 28.56], [-5.13, -0.03, 28.14], [-15.55, 2.14, 27.71], [-5.21, 4.81, 27.71], [-3.0, -0.63, 27.7], [-13.95, -1.79, 27.7], [-1.8, 1.13, 27.24], [-2.35, 4.05, 26.86], [-5.05, 7.58, 26.87], [-4.57, 2.26, 26.44], [-16.19, 4.69, 26.48], [-3.72, 5.79, 26.45], [-6.91, 3.35, 25.72], [-7.18, 5.94, 25.74], [-13.26, -1.99, 25.63], [-3.7, -0.43, 25.61], [-4.48, 4.6, 24.73], [-2.88, 6.99, 24.85], [-2.62, 2.15, 24.64], [-0.97, 0.08, 24.69], [-14.95, -0.26, 23.97], [-5.78, 7.14, 23.95], [-5.12, -0.0, 23.93], [-5.42, 2.16, 23.52], [-8.74, 7.19, 23.56], [-7.11, 4.62, 23.03], [-13.65, -2.64, 22.73], [-3.26, 0.13, 22.69], [-4.87, 4.12, 22.57], [-15.74, 2.94, 22.73], [-3.4, 5.72, 22.22], [-4.21, 8.57, 22.09], [-3.02, 2.87, 21.88], [-6.78, 6.93, 21.53], [-14.02, -0.01, 21.57], [-1.54, 0.97, 21.21], [-13.54, 1.0, 35.68], [-13.9, 3.6, 35.69], [-6.59, 0.26, 35.47], [-10.36, -2.68, 35.48], [-11.14, 2.2, 34.68], [-9.62, 4.74, 34.68], [-9.34, -0.19, 34.72], [-7.61, -2.23, 34.72], [-8.37, 2.12, 33.97], [-12.39, 4.82, 33.97], [-11.81, -2.38, 34.01], [-12.09, -0.2, 33.58], [-15.35, 4.81, 33.59], [-13.72, 2.3, 33.1], [-6.93, -0.21, 32.73], [-10.01, -2.21, 32.73], [-11.58, 1.73, 32.68], [-9.18, 5.22, 32.68], [-10.38, 3.47, 32.22], [-10.95, 6.4, 31.85], [-9.81, 0.55, 31.86], [-13.16, 4.61, 31.46], [-7.6, 2.35, 31.46], [-8.47, -1.21, 31.48], [-11.69, -3.68, 30.76], [-11.93, -1.07, 30.76], [-8.5, 5.05, 30.6], [-12.26, 1.9, 30.6], [-9.28, -2.4, 29.81], [-7.66, -0.01, 29.81], [-11.22, 4.51, 29.67], [-9.54, 2.45, 29.67], [-10.24, 6.79, 28.96], [-10.52, 0.16, 28.95], [-13.72, 2.3, 28.97], [-13.99, 4.45, 28.56], [-13.45, 0.16, 28.56], [-11.81, -2.37, 28.14], [-8.88, 4.48, 27.71], [-11.88, 2.47, 27.71], [-9.67, -2.97, 27.7], [-7.27, 0.55, 27.7], [-8.48, -1.21, 27.24], [-9.03, 1.71, 26.86], [-11.73, 5.24, 26.87], [-11.25, -0.07, 26.46], [-9.51, 7.05, 26.45], [-10.37, 3.48, 26.46], [-13.59, 1.0, 25.78], [-13.85, 3.59, 25.82], [-6.58, 0.38, 25.6], [-10.36, -2.74, 25.64], [-11.19, 2.29, 24.83], [-9.58, 4.68, 24.77], [-9.3, -0.11, 24.67], [-7.64, -2.18, 24.67], [-8.32, 2.15, 23.85], [-12.41, 4.87, 24.12], [-11.83, -2.35, 23.98], [-12.05, -0.23, 23.61], [-15.36, 4.87, 23.73], [-13.71, 2.31, 23.25], [-6.97, -0.15, 22.68], [-9.98, -2.13, 22.8], [-11.63, 1.7, 22.69], [-9.26, 5.28, 22.63], [-10.47, 3.52, 22.29], [-11.08, 6.43, 21.85], [-9.89, 0.66, 21.86], [-13.2, 4.61, 21.83], [-7.69, 2.41, 21.22], [-8.56, -1.08, 21.49]], "relaxed_positions_A": [[-7.63, -1.14, 7.51], [-9.54, 6.54, 8.26], [-11.45, 4.69, 9.09], [-7.63, -1.95, 10.02], [-9.54, 5.46, 10.86], [-5.73, -1.16, 11.72], [-11.45, 6.25, 12.59], [-7.63, -0.38, 13.46], [-9.54, 7.03, 14.33], [-11.41, 5.06, 15.23], [-7.6, -1.59, 16.17], [-9.48, 5.85, 16.98], [-5.65, -0.73, 17.97], [-11.17, 6.47, 18.91], [-13.38, 4.51, 19.4], [-5.27, -1.4, 20.68], [-9.54, 3.54, 7.51], [-7.63, 1.86, 8.26], [-9.54, 0.01, 9.09], [-9.54, 2.73, 10.02], [-7.63, 0.78, 10.86], [-7.63, 3.52, 11.72], [-9.54, 1.57, 12.59], [-9.54, 4.3, 13.46], [-7.63, 2.35, 14.33], [-9.56, 0.38, 15.24], [-9.51, 3.09, 16.15], [-7.75, 1.1, 17.03], [-7.64, 4.08, 18.06], [-9.59, 1.89, 19.23], [-11.73, -0.44, 19.87], [-5.21, 1.25, 20.94], [-3.82, -1.14, 7.51], [-5.73, 6.54, 8.26], [-7.63, 4.69, 9.09], [-7.63, 7.41, 10.02], [-5.73, 5.46, 10.86], [-5.73, 8.2, 11.72], [-7.63, 6.25, 12.59], [-3.82, -0.38, 13.46], [-5.72, 7.03, 14.33], [-7.65, 5.06, 15.21], [-7.64, 7.79, 16.1], [-5.78, 5.95, 16.81], [-5.63, 8.55, 17.68], [-7.45, 6.74, 18.83], [-8.75, 5.06, 20.61], [-4.8, 6.91, 20.15], [-5.73, 3.54, 7.51], [-3.82, 1.86, 8.26], [-5.73, 0.01, 9.09], [-5.73, 2.73, 10.02], [-3.82, 0.78, 10.86], [-3.82, 3.52, 11.72], [-5.72, 1.57, 12.59], [-5.72, 4.3, 13.46], [-3.82, 2.35, 14.33], [-5.75, 0.37, 15.26], [-5.81, 3.11, 16.1], [-3.82, 1.12, 16.96], [-4.05, 4.28, 17.66], [-6.03, 2.05, 18.66], [-7.67, -0.14, 19.8], [-3.4, 2.45, 19.19], [-3.82, 8.22, 7.51], [-15.27, 1.86, 8.26], [-3.82, 4.69, 9.09], [-3.82, 7.41, 10.02], [-15.26, 0.78, 10.86], [-15.27, 3.52, 11.72], [-3.82, 6.25, 12.59], [-3.82, 8.98, 13.46], [-15.26, 2.35, 14.33], [-3.83, 5.07, 15.13], [-3.8, 7.83, 15.92], [-15.19, 1.09, 16.74], [-15.21, 4.06, 17.58], [-3.46, 6.82, 18.21], [-5.52, 4.22, 20.57], [-15.26, 2.85, 20.68], [-1.91, 3.54, 7.51], [-13.36, -2.82, 8.26], [-1.91, 0.01, 9.09], [-1.91, 2.73, 10.02], [-13.36, -3.9, 10.86], [-13.36, -1.16, 11.72], [-1.91, 1.57, 12.59], [-1.91, 4.3, 13.46], [-13.35, -2.33, 14.33], [-1.93, 0.41, 15.18], [-1.99, 3.11, 16.11], [-13.45, -3.48, 16.91], [-13.44, -0.75, 17.81], [-14.18, -2.21, 19.98], [-2.78, -0.06, 20.0], [-11.62, -3.57, 21.06], [-13.36, 3.54, 7.51], [-11.45, 1.86, 8.26], [-13.36, 0.01, 9.09], [-13.36, 2.73, 10.02], [-11.45, 0.78, 10.86], [-11.45, 3.52, 11.72], [-13.35, 1.57, 12.59], [-13.35, 4.3, 13.46], [-11.45, 2.35, 14.33], [-13.27, 0.37, 15.18], [-13.27, 3.11, 16.08], [-11.43, 1.14, 17.07], [-11.25, 3.86, 18.0], [-13.56, 1.9, 18.61], [-2.25, 4.8, 19.47], [-12.14, 2.12, 20.73], [-11.45, -1.14, 7.51], [-9.54, -2.82, 8.26], [-15.26, 4.69, 9.09], [-11.45, -1.95, 10.02], [-13.36, 5.46, 10.86], [-9.54, -1.16, 11.72], [-11.45, -3.11, 12.59], [-11.45, -0.38, 13.46], [-9.54, -2.33, 14.33], [-15.24, 5.13, 15.16], [-11.45, -1.56, 16.09], [-13.24, 5.88, 16.99], [-9.59, -0.76, 17.9], [-11.53, -2.8, 18.53], [-17.15, 4.6, 19.4], [-9.5, -2.18, 20.16], [-6.86, 3.38, 35.73], [-7.22, 5.98, 35.73], [-13.26, -2.05, 35.52], [-3.68, -0.31, 35.52], [-4.46, 4.58, 34.73], [-2.94, 7.11, 34.73], [-2.66, 2.19, 34.77], [-0.94, 0.15, 34.77], [-15.04, -0.18, 34.02], [-5.71, 7.2, 34.02], [-5.13, -0.0, 34.06], [-5.41, 2.17, 33.63], [-8.67, 7.18, 33.63], [-7.04, 4.68, 33.15], [-13.61, -2.51, 32.78], [-3.34, 0.17, 32.78], [-4.91, 4.1, 32.73], [-15.86, 2.92, 32.73], [-3.7, 5.85, 32.26], [-4.27, 8.78, 31.9], [-3.13, 2.92, 31.9], [-6.48, 6.98, 31.5], [-14.28, 0.04, 31.5], [-1.8, 1.17, 31.53], [-5.01, -1.31, 30.8], [-5.25, 1.31, 30.8], [-15.18, 2.74, 30.65], [-5.58, 4.28, 30.65], [-2.6, -0.03, 29.85], [-0.99, 2.37, 29.85], [-4.54, 6.88, 29.71], [-2.86, 4.82, 29.72], [-16.91, 4.49, 29.0], [-3.85, 2.54, 29.0], [-7.04, 4.68, 29.01], [-7.31, 6.83, 28.61], [-6.77, 2.53, 28.61], [-5.13, 0.0, 28.19], [-15.55, 2.17, 27.76], [-5.21, 4.85, 27.76], [-3.0, -0.59, 27.75], [-13.95, -1.75, 27.75], [-1.8, 1.17, 27.29], [-2.35, 4.09, 26.91], [-5.05, 7.62, 26.91], [-4.58, 2.3, 26.48], [-16.18, 4.73, 26.52], [-3.72, 5.83, 26.49], [-6.92, 3.37, 25.76], [-7.18, 5.97, 25.78], [-13.26, -1.95, 25.66], [-3.69, -0.4, 25.64], [-4.49, 4.63, 24.78], [-2.88, 7.03, 24.86], [-2.63, 2.19, 24.68], [-0.97, 0.13, 24.75], [-14.96, -0.22, 24.0], [-5.76, 7.18, 24.0], [-5.13, 0.02, 23.97], [-5.4, 2.18, 23.56], [-8.72, 7.22, 23.58], [-7.08, 4.64, 23.09], [-13.68, -2.6, 22.77], [-3.24, 0.17, 22.75], [-4.88, 4.13, 22.6], [-15.74, 2.99, 22.76], [-3.47, 5.77, 22.26], [-4.21, 8.63, 22.14], [-3.04, 2.91, 21.87], [-6.78, 6.95, 21.58], [-14.06, 0.05, 21.59], [-1.56, 1.01, 21.26], [-13.54, 1.04, 35.73], [-13.9, 3.64, 35.73], [-6.59, 0.29, 35.52], [-10.36, -2.65, 35.52], [-11.14, 2.24, 34.73], [-9.62, 4.77, 34.73], [-9.34, -0.15, 34.77], [-7.61, -2.19, 34.77], [-8.37, 2.16, 34.02], [-12.39, 4.86, 34.02], [-11.81, -2.34, 34.06], [-12.09, -0.17, 33.63], [-15.35, 4.84, 33.63], [-13.72, 2.34, 33.15], [-6.93, -0.17, 32.78], [-10.01, -2.17, 32.78], [-11.58, 1.76, 32.73], [-9.18, 5.26, 32.73], [-10.38, 3.51, 32.26], [-10.95, 6.44, 31.9], [-9.81, 0.58, 31.9], [-13.16, 4.64, 31.5], [-7.6, 2.38, 31.5], [-8.47, -1.17, 31.53], [-11.69, -3.65, 30.8], [-11.93, -1.03, 30.8], [-8.5, 5.08, 30.65], [-12.26, 1.94, 30.65], [-9.28, -2.37, 29.85], [-7.66, 0.02, 29.85], [-11.22, 4.54, 29.71], [-9.54, 2.48, 29.72], [-10.24, 6.83, 29.0], [-10.52, 0.2, 29.0], [-13.72, 2.34, 29.01], [-13.99, 4.49, 28.61], [-13.45, 0.19, 28.61], [-11.81, -2.34, 28.19], [-8.87, 4.51, 27.76], [-11.88, 2.51, 27.76], [-9.67, -2.93, 27.75], [-7.27, 0.59, 27.75], [-8.48, -1.17, 27.29], [-9.03, 1.75, 26.91], [-11.73, 5.27, 26.91], [-11.26, -0.04, 26.5], [-9.51, 7.07, 26.49], [-10.37, 3.51, 26.49], [-13.58, 1.03, 25.81], [-13.86, 3.62, 25.85], [-6.58, 0.41, 25.64], [-10.36, -2.69, 25.67], [-11.18, 2.33, 24.85], [-9.57, 4.72, 24.81], [-9.3, -0.08, 24.72], [-7.63, -2.14, 24.71], [-8.31, 2.17, 23.88], [-12.41, 4.9, 24.16], [-11.83, -2.3, 23.99], [-12.06, -0.19, 23.62], [-15.37, 4.93, 23.77], [-13.71, 2.36, 23.25], [-6.97, -0.15, 22.72], [-9.96, -2.06, 22.84], [-11.64, 1.74, 22.71], [-9.22, 5.3, 22.66], [-10.45, 3.56, 22.32], [-11.05, 6.47, 21.87], [-9.86, 0.7, 21.91], [-13.2, 4.69, 21.88], [-7.68, 2.43, 21.24], [-8.54, -1.05, 21.5]], "largest_force_eV_per_A": 0.045}, "notes_on_the_results": {"warnings": ["The joined cell has rearranged, moving an atom of Al in TiAl₃ by 2.9 Å, and another search could end elsewhere.", "The crystals have begun to react or mix, and the values include that. These atoms have lost at least half of their shortest bonds to their own crystal, and are bonded to the other: 1 Ti of TiAl₃ (from Al to C)."]}, "run_times": ["structure search with the learned potential PET-MAD and D3 (272 atoms): 1,405 s on 16 vCPUs (AMD EPYC).", "r²SCAN+rVV10 relaxation of a slab in our DFT code, 7 runs (128 to 272 atoms): 84 to 861 s each on 16 vCPUs (AMD EPYC).", "r²SCAN+rVV10 single point of a slab in our DFT code, 3 runs (272 atoms): 195 to 501 s each on 60 vCPUs (Intel Xeon).", "r²SCAN+rVV10 single point of a slab in our DFT code, 4 runs (128 to 144 atoms): 36 to 127 s each on 16 vCPUs (AMD EPYC, Intel Xeon)."]}